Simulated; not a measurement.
{"formula": "CaTa2O6", "space_group": "Pnma", "property": "the electronic and static permittivities, Born charges and optical vibrations at Γ", "method": {"name": "the dielectric response, starting from the crystal as relaxed in r²SCAN+rVV10", "program": "our DFT code", "run_in": "r²SCAN+rVV10", "as_run": ["Our DFT code calculated the response to a field by perturbation theory in r²SCAN, and the vibrations at Γ from displacements in r²SCAN+rVV10, for the relaxed crystal."], "by_quantity": ["birefringence: r²SCAN, of the electrons alone, at long wavelengths; in size", "electronic permittivity: r²SCAN", "refractive index: r²SCAN, of the electrons alone, at long wavelengths"], "in_general": "Perturbation theory gives the electronic permittivity and, except in most magnets, the Born charges. Where it can't take the ground state's functional, another stands in. Harmonic vibrations give the ions' part. Against measurements, r²SCAN's electronic permittivity was typically 5% off (HSE06's 2%), at worst 31% high or 66% low, and the top frequency 3%. Across 120 crystals, r²SCAN's static permittivity was typically 4% off below 20, and 21% above. Our DFT code gives the electrons' response and force constants. A repeat uses VASP. Our own scripts take slopes where runs give only forces or Berry phases, impose symmetry and sum rules, find the modes, and apply Gonze and Lee's formulas."}, "notes": ["Our DFT code calculated the response to a field by perturbation theory in r²SCAN, and the vibrations at Γ from displacements in r²SCAN+rVV10, for the relaxed crystal."], "values": {"electronic_permittivity": "4.57 (in r²SCAN)", "static_permittivity": 37.0, "refractive_index": "2.138 (in r²SCAN)", "birefringence": "0.181 (in r²SCAN)", "lowest_optical_vibration_at_Γ_in_cm⁻¹": 51, "highest_vibration_at_Γ_without_the_longitudinal_shift_in_cm⁻¹": 909, "highest_vibration_at_Γ_with_the_longitudinal_shift_in_cm⁻¹": 909}, "structure": {"cell": {"a": 11.059, "b": 7.484, "c": 5.338}, "sites": [["Ca", "4c", 0.0421, 0.25, 0.0415], ["Ta", "8d", 0.1412, 0.5057, 0.539], ["O", "4c", 0.1455, 0.25, 0.4471], ["O", "4c", 0.3781, 0.25, 0.1664], ["O", "8d", 0.0244, 0.5415, 0.2706], ["O", "8d", 0.2115, 0.0622, 0.8729]], "relaxed_in": "r²SCAN+rVV10", "starting_structure": "a measured one from the Crystallography Open Database"}, "notes_on_the_results": {"notes": ["Electronic permittivity ε∞, with the ions held: 4.69 along a, 4.90 along b and 4.13 along c, with a mean of 4.57. Well below the gap and above the vibrations, the mean gives a refractive index of 2.138, and the birefringence is 0.181.", "Born charges in e, as means over directions: Ca +2.62 (principal values +2.30, +2.40 and +3.16), Ta +6.89 (principal values +5.34, +7.41 and +7.91), O1 −2.92 (principal values −5.92, −1.60 and −1.24), O2 −2.90 (principal values −5.59, −1.78 and −1.32), O3 −2.55 (principal values −3.76, −2.21 and −1.68), O4 −2.74 (principal values −5.24, −1.79 and −1.19).", "Static permittivity, with the ions free and the cell held: 39.7 along a, 56.1 along b and 15.1 along c, with a mean of 37.0. Of the 32.4 that the ions add to the mean, 9.32 comes from the vibration at 129 cm⁻¹ (kinetic energy 64% Ta, 26% O and 10% Ca), 4.62 from that at 212 cm⁻¹ (51% O and 48% Ca) and 3.67 from that at 108 cm⁻¹ (65% Ta, 22% O and 13% Ca). The polar vibrations' mean frequency, weighted by what each adds and taken over inverse squares, is 163 cm⁻¹.", "Optical vibrations at Γ, without the longitudinal shift, run from 51 to 909 cm⁻¹, and number 105. The lowest one's kinetic energy is 93% Ta, and the highest one's 99% O. With the field that a long polar wave brings, the polar vibrations reach 898 cm⁻¹ at most, so the highest frequency is still the 909 of one that isn't polar."]}, "run_times": {"this_calculation": ["Our DFT code, r²SCAN+rVV10 finite-difference Γ-point phonons with their ground state (36 atoms, 24 k-points): 35 min on 16 vCPUs (AMD EPYC).", "Our DFT code, r²SCAN DFPT permittivity and Born charges with their ground state (36 atoms, 24 k-points, 128-point k-mesh for the field's response in a reduced basis): 2.8 min on 16 vCPUs (AMD EPYC).", "Together these used 10 vCPU-hours."]}}